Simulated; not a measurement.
{"material": "amorphous Al₃₈La₃₄Hf₂₈ oxynitride with 9% N", "family": "amorphous high-κ oxides", "design": {"base": "La", "second": "Hf", "second_percent": 28, "third": "Al", "third_percent": 38, "fourth": null, "fourth_percent": 0, "nitrogen": 9}, "nominal_atomic_percent": {"Al": 14.79, "Hf": 10.9, "La": 13.23, "N": 5.5, "O": 55.58}, "method": "One cell of this glass, which learned potentials quenched from the melt and DFT then relaxed. One cell's values scatter about the glass's. Springs kept the hot anions from pairing. So fast a quench leaves more disorder than a real glass has, and the composition may really crystallise or unmix. VASP then calculated the cells in r²SCAN+rVV10 at one k-point, without spin. A cell counts as relaxed if no force is over 0.15 eV/Å. A learned potential proposes how the ions follow a strain or a field, and directions in which it slides are pinned. That can leave one cell's modulus a fifth too high. The moduli are Voigt's averages, an upper bound. Neighbours are counted within 1.32 times the cation's usual distance to its three nearest anions, and their means are over the cations. The mean bond length averages each kind of bond's median. The formation energy is from the elements' crystals and molecules, whose runs had their own cutoff and k-meshes, with no correction. The electrons' responses are plain r²SCAN's. The spectrum is of independent electrons on a finer mesh, with the empty bands raised by HSE06's shift. Tauc's line is fitted where α is 30,000 to 200,000 per cm, and no gap is given where it ends well below the cells' lowest transitions. The index is at 633 nm, from ε∞ in a finite field, with that spectrum's dispersion.", "check_against_measurements": {"summary": "Against measurements on dense films and bulk glasses of oxides and oxynitrides, this method's mean error, and its root-mean-square error in a change, were: density 1% low and 5% (45 cases); Young's modulus 18% low and 21% (29 cases); index 1% high and 3% (34 cases); dielectric constant κ 3% low and 37% (76 cases); Tauc gap 13% low and 23% (31 cases, and 1 with no value). Over amorphous materials of all sorts, they were 1% high and 2% for 50 bond lengths, and 1% high and 13% for 53 coordination numbers. No formation energy or thermal conductivity was compared.", "properties": {"density": {"bar": "met", "least_change_taken_as_resolved": "12%"}, "Young's modulus": {"bar": "missed, with an error in a change of 21% (23% among films), against a bar of 11% and 64% for predicting no change", "least_change_taken_as_resolved": "26%"}, "refractive index": {"bar": "missed, with an error in a change of 4.1% among films, against a bar of 3.5% and 19% for predicting no change", "least_change_taken_as_resolved": "7%"}, "dielectric constant κ": {"bar": "missed, with an error in a change of 37% (45% among films), against a bar of 15% and 90% for predicting no change", "least_change_taken_as_resolved": "57%"}, "Tauc gap": {"bar": "missed, with an error in a change of 23%, against a bar of 9% and 39% for predicting no change", "least_change_taken_as_resolved": "26%"}, "mean bond length": {"bar": "missed, with an error in a change of 2.7% among films, against a bar of 2% and 22% for predicting no change", "least_change_taken_as_resolved": "4%"}, "mean coordination number": {"bar": "missed, with an error in a change of 13% (15% among films), against a bar of 10% and 69% for predicting no change", "least_change_taken_as_resolved": "17%"}}}, "known_limit": "In the comparison with measurements, five of nine films with much La or Zr had a calculated κ of 1.6 to 1.8 times the measured one, though two of LaLuO₃ had a third too little. So a rise in κ that comes from adding either may not be real.", "atoms_in_the_cell": {"Al": 15, "Hf": 11, "La": 13, "N": 6, "O": 55}, "density_g_per_cm3": 6.103, "youngs_modulus_gpa": 108.279, "mean_coordination": 5.513, "mean_bond_length_angstrom": 2.165, "formation_energy_ev_per_atom": -3.363, "static_dielectric_constant": 17.264, "refractive_index": 1.97, "tauc_gap_ev": 4.794, "bulk_modulus_gpa": 96.633, "shear_modulus_gpa": 41.225, "electronic_dielectric_constant": 3.766, "hse06_gap_between_levels_at_gamma_ev": 4.484, "failures": [], "structure_from_the_learned_potential": {"cubic_cell_side_angstrom": 11.15, "positions_angstrom": {"Al": [[0.068, 9.87, 10.096], [0.724, 1.129, 9.364], [2.504, 4.12, 5.655], [5.047, 2.607, 6.715], [8.12, 2.199, 0.42], [1.996, 3.265, 8.211], [3.443, 9.168, 3.028], [0.67, 3.834, 3.39], [0.947, 8.927, 1.245], [4.411, 0.026, 5.326], [6.938, 6.607, 10.294], [9.737, 7.239, 9.211], [7.294, 1.315, 8.469], [2.682, 11.078, 8.063], [8.5, 7.511, 5.74]], "Hf": [[8.961, 5.112, 4.451], [10.744, 1.203, 1.001], [6.753, 7.396, 2.527], [10.215, 2.463, 6.785], [1.658, 6.398, 10.352], [5.88, 10.623, 2.293], [0.621, 7.625, 4.157], [5.786, 5.738, 5.209], [2.101, 3.452, 0.519], [11.03, 6.03, 6.842], [3.167, 6.034, 2.964]], "La": [[9.244, 9.987, 3.37], [4.68, 1.071, 10.238], [4.314, 5.267, 8.404], [10.61, 9.755, 6.889], [4.298, 8.519, 10.891], [5.423, 4.383, 1.071], [3.201, 8.31, 6.503], [7.926, 4.573, 8.018], [9.596, 5.07, 0.959], [8.08, 10.193, 10.718], [7.129, 2.159, 3.565], [1.298, 0.652, 4.239], [6.577, 9.011, 7.378]], "N": [[9.884, 4.398, 6.245], [8.446, 2.302, 7.561], [9.997, 6.834, 4.919], [8.666, 6.159, 10.139], [2.756, 7.854, 4.043], [1.028, 10.537, 8.64]], "O": [[9.417, 7.301, 7.459], [2.274, 4.394, 9.586], [9.816, 8.962, 9.507], [2.577, 1.578, 8.754], [10.059, 3.964, 3.283], [3.363, 3.195, 6.956], [0.989, 7.667, 6.342], [3.973, 10.212, 8.908], [0.136, 6.367, 8.931], [8.578, 0.712, 1.272], [4.005, 10.761, 3.637], [0.342, 2.57, 8.323], [6.368, 8.103, 9.567], [7.164, 1.665, 10.226], [2.838, 11.088, 6.259], [2.995, 6.696, 0.929], [2.48, 9.626, 1.647], [6.121, 6.713, 0.691], [5.654, 1.441, 2.008], [5.176, 1.607, 5.303], [7.574, 9.154, 1.855], [5.592, 1.736, 8.115], [4.005, 3.09, 10.993], [3.189, 4.176, 2.09], [4.994, 8.721, 2.312], [4.969, 6.903, 6.758], [7.068, 4.33, 4.359], [1.046, 8.332, 10.724], [7.178, 11.035, 3.748], [8.542, 9.271, 5.863], [3.723, 5.101, 4.913], [0.002, 7.94, 2.304], [1.254, 5.514, 3.665], [5.712, 10.417, 0.252], [7.489, 10.736, 8.517], [5.78, 4.213, 6.759], [8.333, 6.156, 2.617], [3.187, 7.104, 9.208], [6.92, 7.53, 4.555], [7.595, 6.046, 6.273], [1.308, 1.651, 10.997], [10.744, 0.78, 5.86], [5.24, 6.004, 3.115], [6.112, 5.11, 9.733], [11.006, 10.224, 0.774], [0.951, 2.642, 2.097], [10.325, 0.468, 10.088], [10.603, 0.641, 2.963], [0.808, 5.039, 0.486], [1.561, 4.797, 7.001], [0.25, 9.598, 4.575], [5.049, 9.717, 5.983], [9.76, 2.829, 0.238], [7.494, 3.482, 1.428], [1.429, 3.025, 4.79]]}}, "structure_relaxed_by_dft": {"cubic_cell_side_angstrom": 11.182, "positions_angstrom": {"Al": [[0.09, 9.893, 10.119], [0.678, 1.138, 9.358], [2.516, 4.126, 5.652], [5.034, 2.617, 6.766], [8.093, 2.152, 0.485], [1.971, 3.283, 8.22], [3.507, 9.164, 3.052], [0.758, 3.842, 3.339], [1.012, 8.967, 1.245], [4.4, 0.0, 5.349], [6.952, 6.625, 10.291], [9.788, 7.238, 9.228], [7.329, 1.318, 8.505], [2.663, 11.152, 8.084], [8.531, 7.506, 5.816]], "Hf": [[9.078, 5.156, 4.309], [10.776, 1.195, 0.983], [6.809, 7.383, 2.504], [10.21, 2.499, 6.763], [1.678, 6.406, 10.38], [5.935, 10.638, 2.308], [0.67, 7.665, 4.191], [5.805, 5.801, 5.266], [2.108, 3.449, 0.486], [11.058, 6.045, 6.846], [3.211, 6.031, 3.001]], "La": [[9.267, 10.063, 3.428], [4.708, 1.037, 10.258], [4.283, 5.296, 8.387], [10.585, 9.792, 6.914], [4.315, 8.519, 10.955], [5.41, 4.409, 1.004], [3.142, 8.42, 6.731], [7.899, 4.61, 8.0], [9.634, 5.034, 0.861], [8.099, 10.2, 10.723], [6.9, 2.241, 3.671], [1.29, 0.644, 4.268], [6.571, 8.998, 7.415]], "N": [[9.841, 4.449, 6.233], [8.458, 2.323, 7.565], [10.037, 6.854, 4.949], [8.674, 6.146, 10.106], [2.78, 7.853, 4.047], [1.015, 10.567, 8.642]], "O": [[9.53, 7.35, 7.477], [2.274, 4.413, 9.599], [9.863, 8.952, 9.586], [2.555, 1.598, 8.77], [10.186, 3.998, 3.203], [3.364, 3.216, 6.984], [1.013, 7.666, 6.357], [3.941, 10.231, 8.903], [0.148, 6.356, 8.968], [8.619, 0.644, 1.254], [4.031, 10.773, 3.655], [0.314, 2.581, 8.307], [6.405, 8.157, 9.625], [7.177, 1.643, 10.272], [2.833, 11.141, 6.281], [3.066, 6.656, 0.89], [2.603, 9.571, 1.605], [6.172, 6.728, 0.678], [5.613, 1.413, 2.013], [5.137, 1.607, 5.347], [7.618, 9.183, 1.908], [5.621, 1.748, 8.15], [4.001, 3.053, 11.005], [3.196, 4.189, 2.071], [5.081, 8.72, 2.379], [4.77, 6.902, 6.715], [7.207, 4.432, 4.556], [1.063, 8.331, 10.761], [7.21, 11.167, 3.766], [8.53, 9.277, 5.898], [3.783, 5.03, 4.872], [0.045, 8.051, 2.348], [1.297, 5.528, 3.693], [5.72, 10.429, 0.27], [7.507, 10.763, 8.538], [5.779, 4.226, 6.765], [8.418, 6.143, 2.513], [3.184, 7.151, 9.209], [7.108, 7.39, 4.518], [7.334, 6.442, 6.682], [1.255, 1.703, 10.967], [10.716, 0.793, 5.849], [5.302, 6.009, 3.126], [6.076, 5.153, 9.745], [11.173, 10.299, 0.739], [0.994, 2.617, 2.066], [10.335, 0.442, 10.098], [10.684, 0.599, 2.936], [0.816, 5.052, 0.489], [1.543, 4.788, 6.993], [0.258, 9.63, 4.649], [5.048, 9.73, 6.002], [9.722, 2.8, 0.244], [7.451, 3.446, 1.483], [1.458, 3.027, 4.768]]}}, "run_times": ["melt and quench on the learned potential PET-MAD-S 1.6 (with VASP's single points, to correct its pressure), 6 runs (95 to 100 atoms): 5,133 to 10,401 s each on 4 vCPUs (AMD EPYC).", "r²SCAN+rVV10 relaxation in VASP, 6 runs (95 to 100 atoms): 420 to 2,813 s each on 16 vCPUs (AMD EPYC, Intel Xeon).", "r²SCAN response to a field in VASP, 4 runs (95 to 100 atoms): 1,143 to 2,051 s each on 16 vCPUs (AMD EPYC, Intel Xeon).", "r²SCAN+rVV10 force constants in VASP, 4 runs (95 to 100 atoms): 500 to 1,472 s each on 16 vCPUs (AMD EPYC, Intel Xeon).", "r²SCAN+rVV10 elastic constants in VASP, 6 runs (95 to 100 atoms): 994 to 2,396 s each on 16 vCPUs (AMD EPYC, Intel Xeon).", "HSE06 levels in VASP, 4 runs (95 to 100 atoms): 212 to 767 s each on 16 vCPUs (AMD EPYC).", "r²SCAN optical spectrum in VASP, 4 runs (95 to 100 atoms): 521 to 860 s each on 16 vCPUs (Intel Xeon)."]}